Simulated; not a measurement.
{"formula": "Na3Sc2SbS6", "space_group": "C2/m", "property": "electric field gradients and quadrupole couplings", "method": {"name": "r²SCAN", "program": "dft", "known_error": "In our tests on 74 crystals, 83 quadrupole couplings of various elements lay typically 10% from the measured ones, and within 25% four times in five, though small ones can be far off."}, "notes": ["The gradients are for atoms at rest. Vzz is the tensor's principal value of largest size. A coupling is the size of eQVzz/h, for the isotope's tabulated quadrupole moment Q (Stone, IAEA, INDC(NDS)-0833, 2021). A site's number counts its element's sites in the structure's order.", "Spin–orbit coupling is left out, which can move the gradients at and beside Sb. In our tests it moved some heavy elements' by next to nothing, and Bi's in Bi₂Se₃ by over half.", "The remaining notes are on the crystal's structure and ground state.", "The gap in r²SCAN is typically 20 to 30% too narrow, by our tests."], "values": {"sites": {"Na1": {"Vzz_1e21_V_per_m2": -0.34, "asymmetry": 0.13, "isotope": "23Na", "quadrupole_coupling_size_MHz": 0.853, "highest_NQR_line_MHz": 0.428}, "Na2": {"Vzz_1e21_V_per_m2": -0.27, "asymmetry": 0.31, "isotope": "23Na", "quadrupole_coupling_size_MHz": 0.672, "highest_NQR_line_MHz": 0.341}, "Sc": {"Vzz_1e21_V_per_m2": 0.47, "asymmetry": 0.05, "isotope": "45Sc", "quadrupole_coupling_size_MHz": 2.48, "highest_NQR_line_MHz": 0.531}, "Sb": {"Vzz_1e21_V_per_m2": -2.46, "asymmetry": 0.1, "Vzz_axis": "at 56° to its shortest bond (to S)", "isotope": "121Sb", "quadrupole_coupling_size_MHz": 32.4, "highest_NQR_line_MHz": 9.69}, "S1": {"Vzz_1e21_V_per_m2": 5.41, "asymmetry": 0.05, "isotope": "33S", "quadrupole_coupling_size_MHz": 9.08, "highest_NQR_line_MHz": 4.54}, "S2": {"Vzz_1e21_V_per_m2": 5.54, "asymmetry": 0.07, "isotope": "33S", "quadrupole_coupling_size_MHz": 9.29, "highest_NQR_line_MHz": 4.65}}}, "structure": {"cell": {"a": 6.656, "b": 11.535, "c": 6.934, "beta": 108.74}, "sites": [["Na", "2a", 0, 0, 0], ["Na", "4g", 0, 0.3371, 0], ["Sc", "4h", 0, 0.1672, 0.5], ["Sb", "2d", 0, 0.5, 0.5], ["S", "4i", 0.2272, 0, 0.7201], ["S", "8j", 0.2467, 0.3269, 0.7202]], "relaxed_in": "r²SCAN", "starting_structure": "a calculated one from the Alexandria database"}, "ground_state": {"method": "r²SCAN", "program": "dft", "energy_above_hull_meV_per_atom": 21, "magnetic_order": "none"}, "notes_on_the_results": {"notes": ["By Löwdin's projections, Sb's p orbital along the axis of Vzz holds 0.76 electrons, and the two across it 0.73 each on average. These counts move charge from anions to cations, so they compare only between sites with like neighbours, and to about 0.03 electron. In our tests an imbalance of under 0.2 electron followed the gradient poorly."]}, "run_times": {"this_property": ["r²SCAN single point with electric field gradients (12 atoms, 180 k-points): 20 s on 4 vCPUs (Intel Xeon).", "r²SCAN single point (12 atoms, 180 k-points): 17 s on 4 vCPUs (Intel Xeon).", "Together these used 2.5 vCPU-minutes."]}}